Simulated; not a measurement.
{"material": "GaS on MgAl₂S₄", "family": "stacked monolayers of unlike semiconductors", "design": {"first": "MgAl2S4", "second": "GaS"}, "what": "The band offsets of one monolayer on another. The barrier for an electron is the second sheet's conduction edge less the first's, and for a hole the first's valence edge less the second's. Where a sheet's two faces are of different elements, the one named last faces the other sheet. A polar sheet's free structure may be given either way up. No sheet's stability was tested. Structures are Cartesian, in Å.", "method": "Each free sheet is relaxed in r²SCAN+rVV10 within its structure type, after a rough relaxation in PBEsol. Its band edges against the vacuum are HSE06's, with r²SCAN's shift by spin–orbit coupling. A slightly strained common cell, relaxed in r²SCAN+rVV10, adds the dipole that joining makes. It stands for a twisted or incommensurate stack, on which the spacing and binding depend. The sheets' mixing of states and screening of each other are left out, as are excitons, and an alloy is one ordered cell. All is in VASP, without spin polarisation.", "check_against_measurements": {"summary": "No barrier for electrons was scored against a measurement in this family. Five between dichalcogenides of Mo, W or Pt were missed by 0.07 eV on average (Baranowski 2017, Li 2021, Catanzaro 2023, Zhao 2024, Zhang 2025). The one that was found for another sheet, from MoS₂ into BN, is converted from two measurements for holes that disagree (Xing 2020, Huberich 2026), and the calculation is 1.3 eV under their mean. The barrier for holes failed its check, mostly through doubtful measurements that it missed by up to 2.8 eV, as from WSe₂ into SnS₂ (Zribi 2019). It was 0.4 to 0.5 eV too small into BN from three dichalcogenides (Ulstrup 2019, Sushko 2020, Magorrian 2022), and 0.4 too large from MoSe₂ into PbI₂ (Xiao 2020). From WS₂ into GaS it is 0.97 eV, against 0.58 for stoichiometric GaS and 0.92 for a sulphur-poor film (Lu 2021). The least change below is a guess from those misses. No binding energy was checked.", "properties": {"barrier for electrons": {"bar": "unchecked", "least_change_taken_as_resolved": "0.6 eV"}}, "failed": {"barrier for holes": "an error in a change of 1.12 eV, against a bar of 0.35 and 1.07 for predicting no change, mostly through three doubtful measurements among nine"}}, "caution": "Some of these results are doubtful; see the notes after them.", "first": {"name": "MgAl2S4", "formula": "MgAl2S4", "structure_type": "octahedra between two planes of tetrahedra", "edges_against_the_facing_vacuum_eV": {"r2SCAN": {"valence": -5.553, "conduction": -3.004}, "HSE06": {"valence": -5.929, "conduction": -2.881}, "HSE06_with_spin_orbit_shift": {"valence": -5.899, "conduction": -2.881}}, "edges_in_this_cell's_zone": ["Γ", "M"], "gap_eV": 3.018, "least_direct_gap_eV": 3.237, "vacuum_rise_from_far_to_facing_side_eV": -0.0, "before_relaxing": {"symbols": ["Mg", "S", "Al", "S", "Al", "S", "S"], "cell": [[3.715232, 0.0, 0.0], [-1.857616, 3.217485, 0.0], [0.0, 0.0, 23.038373]], "positions": [[0.0, 0.0, 11.519186], [-0.0, 2.14499, 10.138035], [-0.0, 2.14499, 7.967679], [1.857616, 1.072495, 12.900337], [1.857616, 1.072495, 15.070693], [0.0, 0.0, 7.0], [0.0, 0.0, 16.038372]]}, "relaxed": {"symbols": ["Mg", "S", "Al", "S", "Al", "S", "S"], "cell": [[3.6778, 0.0, 0.0], [-1.8389, 3.185068, 0.0], [0.0, 0.0, 22.991426]], "positions": [[0.0, 0.0, 11.495713], [-0.0, 2.123379, 10.111002], [-0.0, 2.123379, 7.956874], [1.8389, 1.061689, 12.880424], [1.8389, 1.061689, 15.034552], [0.0, 0.0, 7.0], [0.0, 0.0, 15.991426]]}}, "second": {"name": "GaS", "formula": "GaS", "structure_type": "like GaSe, with pairs of bonded cations", "edges_against_the_facing_vacuum_eV": {"r2SCAN": {"valence": -6.477, "conduction": -3.628}, "HSE06": {"valence": -6.811, "conduction": -3.51}, "HSE06_with_spin_orbit_shift": {"valence": -6.807, "conduction": -3.509}}, "edges_in_this_cell's_zone": ["0.34 Å⁻¹ from Γ", "M"], "gap_eV": 3.297, "least_direct_gap_eV": 3.82, "vacuum_rise_from_far_to_facing_side_eV": 0.0, "before_relaxing": {"symbols": ["S", "Ga", "Ga", "S"], "cell": [[3.4958, 0.0, 0.0], [-1.7479, 3.027452, 0.0], [0.0, 0.0, 18.517846]], "positions": [[0.0, 2.018301, 7.0], [0.0, 0.0, 8.038923], [0.0, 0.0, 10.478923], [0.0, 2.018301, 11.517846]]}, "relaxed": {"symbols": ["S", "Ga", "Ga", "S"], "cell": [[3.574396, 0.0, 0.0], [-1.787198, 3.095518, 0.0], [0.0, 0.0, 18.595889]], "positions": [[-0.0, 2.063679, 7.0], [-0.0, 0.0, 8.078039], [-0.0, 0.0, 10.51785], [-0.0, 2.063679, 11.595889]]}}, "alignment": "type II, with electrons in GaS and holes in MgAl₂S₄, 2.42 eV apart", "barriers_from_first_into_second_eV": {"electron": -0.598, "hole": 0.877}, "stack": {"principal_strains": [[-0.014, -0.014], [0.0146, 0.0146]], "spacing_A": 3.529, "rigid_binding_meV_per_A2": 12.4, "rise_of_second_sheet_by_the_dipole_eV": 0.03, "before_relaxing": {"symbols": ["Mg", "S", "Al", "S", "Al", "S", "S", "Mg", "S", "Al", "S", "Al", "S", "S", "Mg", "S", "Al", "S", "Al", "S", "S", "Mg", "S", "Al", "S", "Al", "S", "S", "Mg", "S", "Al", "S", "Al", "S", "S", "Mg", "S", "Al", "S", "Al", "S", "S", "Mg", "S", "Al", "S", "Al", "S", "S", "S", "Ga", "Ga", "S", "S", "Ga", "Ga", "S", "S", "Ga", "Ga", "S", "S", "Ga", "Ga", "S", "S", "Ga", "Ga", "S", "S", "Ga", "Ga", "S", "S", "Ga", "Ga", "S"], "cell": [[9.594729, 0.0, 0.0], [4.797365, 8.309279, 0.0], [0.0, 0.0, 30.989315]], "positions": [[8.224054, 7.122239, 11.495713], [9.594729, 5.539519, 10.111002], [9.594729, 5.539519, 7.956874], [7.538716, 5.14384, 12.880424], [7.538716, 5.14384, 15.034552], [8.224054, 7.122239, 7.0], [8.224054, 7.122239, 15.991426], [11.650742, 5.935199, 11.495713], [3.426689, 4.352479, 10.111002], [3.426689, 4.352479, 7.956874], [10.965404, 3.9568, 12.880424], [10.965404, 3.9568, 15.034552], [11.650742, 5.935199, 7.0], [11.650742, 5.935199, 15.991426], [5.482702, 4.748159, 11.495713], [6.853378, 3.165439, 10.111002], [6.853378, 3.165439, 7.956874], [4.797364, 2.76976, 12.880424], [4.797364, 2.76976, 15.034552], [5.482702, 4.748159, 7.0], [5.482702, 4.748159, 15.991426], [8.909391, 3.561119, 11.495713], [10.280067, 1.978399, 10.111002], [10.280067, 1.978399, 7.956874], [8.224053, 1.58272, 12.880424], [8.224053, 1.58272, 15.034552], [8.909391, 3.561119, 7.0], [8.909391, 3.561119, 15.991426], [2.741351, 2.37408, 11.495713], [4.112027, 0.79136, 10.111002], [4.112027, 0.79136, 7.956874], [2.056013, 0.39568, 12.880424], [2.056013, 0.39568, 15.034552], [2.741351, 2.37408, 7.0], [2.741351, 2.37408, 15.991426], [6.16804, 1.18704, 11.495713], [12.336081, 7.913599, 10.111002], [12.336081, 7.913599, 7.956874], [10.280067, 7.517919, 12.880424], [10.280067, 7.517919, 15.034552], [6.16804, 1.18704, 7.0], [6.16804, 1.18704, 15.991426], [0.0, 0.0, 11.495713], [6.168041, 6.726559, 10.111002], [6.168041, 6.726559, 7.956874], [4.112027, 6.330879, 12.880424], [4.112027, 6.330879, 15.034552], [0.0, 0.0, 7.0], [0.0, 0.0, 15.991426], [9.904729, 5.709519, 23.989315], [11.275405, 7.292239, 22.911276], [11.275405, 7.292239, 20.471465], [9.904729, 5.709519, 19.393426], [9.219391, 2.148399, 23.989315], [10.590067, 3.731119, 22.911276], [10.590067, 3.731119, 20.471465], [9.219391, 2.148399, 19.393426], [6.47804, 4.522479, 23.989315], [7.848716, 6.105199, 22.911276], [7.848716, 6.105199, 20.471465], [6.47804, 4.522479, 19.393426], [5.792702, 0.96136, 23.989315], [7.163378, 2.54408, 22.911276], [7.163378, 2.54408, 20.471465], [5.792702, 0.96136, 19.393426], [3.051351, 3.335439, 23.989315], [4.422027, 4.918159, 22.911276], [4.422027, 4.918159, 20.471465], [3.051351, 3.335439, 19.393426], [7.163378, 8.083599, 23.989315], [3.736689, 1.35704, 22.911276], [3.736689, 1.35704, 20.471465], [7.163378, 8.083599, 19.393426], [13.331418, 6.896559, 23.989315], [0.31, 0.17, 22.911276], [0.31, 0.17, 20.471465], [13.331418, 6.896559, 19.393426]]}, "relaxed": {"symbols": ["Mg", "S", "Al", "S", "Al", "S", "S", "Mg", "S", "Al", "S", "Al", "S", "S", "Mg", "S", "Al", "S", "Al", "S", "S", "Mg", "S", "Al", "S", "Al", "S", "S", "Mg", "S", "Al", "S", "Al", "S", "S", "Mg", "S", "Al", "S", "Al", "S", "S", "Mg", "S", "Al", "S", "Al", "S", "S", "S", "Ga", "Ga", "S", "S", "Ga", "Ga", "S", "S", "Ga", "Ga", "S", "S", "Ga", "Ga", "S", "S", "Ga", "Ga", "S", "S", "Ga", "Ga", "S", "S", "Ga", "Ga", "S"], "cell": [[9.594729, 0.0, 0.0], [4.797365, 8.309279, 0.0], [0.0, 0.0, 31.118489]], "positions": [[8.24163, 7.127549, 11.52049], [9.59435, 5.538845, 10.126015], [9.594631, 5.539251, 7.978139], [7.534983, 5.149767, 12.915767], [7.538722, 5.143686, 15.063813], [8.223772, 7.123119, 7.001857], [8.226202, 7.1209, 16.04302], [11.646904, 5.917897, 11.521485], [3.429171, 4.35276, 10.127098], [3.427998, 4.351478, 7.97847], [10.961568, 3.951983, 12.917674], [10.96472, 3.957915, 15.065995], [11.651698, 5.934791, 7.001791], [11.652994, 5.934588, 16.047081], [5.491524, 4.754466, 11.51431], [6.851813, 3.163129, 10.127517], [6.851947, 3.164454, 7.978867], [4.796249, 2.770149, 12.90781], [4.79512, 2.770647, 15.055381], [5.482821, 4.748849, 7.000429], [5.476967, 4.750229, 16.036513], [8.896043, 3.573709, 11.522245], [10.273083, 1.9831, 10.127149], [10.279682, 1.978015, 7.978489], [8.226541, 1.585335, 12.910374], [8.228772, 1.583286, 15.058293], [8.90856, 3.560168, 7.001753], [8.907509, 3.563708, 16.044428], [2.731059, 2.380453, 11.514879], [4.110019, 0.794393, 10.127308], [4.112017, 0.792767, 7.978792], [2.057578, 0.392641, 12.91068], [2.055126, 0.39303, 15.058967], [2.74049, 2.373561, 7.000427], [2.738299, 2.367382, 16.036365], [6.168036, 1.17532, 11.514115], [12.335212, 7.905148, 10.127173], [12.336459, 7.913234, 7.978482], [10.286819, 7.516379, 12.914666], [10.28032, 7.514652, 15.062853], [6.168691, 1.186285, 7.000474], [6.172958, 1.189303, 16.024373], [-0.001078, 0.001956, 11.526153], [6.174394, 6.730712, 10.127289], [6.16795, 6.726794, 7.978668], [4.108943, 6.332152, 12.911315], [4.111324, 6.333443, 15.059792], [-4.3e-05, -0.000126, 7.0], [0.001668, 0.001162, 16.046999], [9.90849, 5.709443, 24.116534], [11.278347, 7.293292, 23.067878], [11.278304, 7.293029, 20.62673], [9.905111, 5.711756, 19.561886], [9.219579, 2.151669, 24.113077], [10.594621, 3.733688, 23.055878], [10.59433, 3.73513, 20.615892], [9.218156, 2.146142, 19.567808], [6.479451, 4.523837, 24.117167], [7.851931, 6.105504, 23.062815], [7.85417, 6.10585, 20.621259], [6.484033, 4.522798, 19.571003], [5.792146, 0.960949, 24.116402], [7.160171, 2.547526, 23.06281], [7.1606, 2.54887, 20.624633], [5.790312, 0.959195, 19.580491], [3.053068, 3.334409, 24.113267], [4.425471, 4.918212, 23.061771], [4.426083, 4.920425, 20.623187], [3.058395, 3.33891, 19.57301], [7.1595, 8.081926, 24.116836], [3.734915, 1.348895, 23.061854], [3.732592, 1.346793, 20.623189], [7.155712, 8.084399, 19.565207], [13.331081, 6.893974, 24.118489], [0.303224, 0.169994, 23.058834], [0.300812, 0.169037, 20.619381], [13.329915, 6.893723, 19.563665]]}}, "notes_on_the_results": {"warnings": ["One barrier is too near zero for this method to settle the type of alignment."]}, "run_times": ["r²SCAN+rVV10 relaxation of a free sheet in VASP, on 9×9 k-points, 2 runs (4 to 7 atoms): 364 to 466 s each on 16 vCPUs (AMD EPYC).", "r²SCAN and HSE06 bands of a free sheet in VASP, on 12×12 k-points (7 atoms): 626 s on 16 vCPUs (AMD EPYC).", "r²SCAN bands of a free sheet with spin–orbit coupling in VASP, on 24×24 k-points (7 atoms): 370 s on 16 vCPUs (AMD EPYC).", "r²SCAN and HSE06 bands of a free sheet in VASP, on 18×18 k-points (4 atoms): 616 s on 16 vCPUs (AMD EPYC).", "r²SCAN bands of a free sheet with spin–orbit coupling in VASP, on 36×36 k-points (4 atoms): 1,015 s on 16 vCPUs (AMD EPYC).", "r²SCAN+rVV10 search for the stack's spacing in VASP, on 3×3 k-points (77 atoms): 5,154 s on 16 vCPUs (Intel Xeon).", "r²SCAN+rVV10 relaxation of the stack in VASP, on 3×3 k-points (77 atoms): 4,634 s on 16 vCPUs (Intel Xeon).", "r²SCAN+rVV10 energy and dipole of the stack in VASP, on 3×3 k-points (77 atoms): 1,158 s on 16 vCPUs (AMD EPYC).", "r²SCAN+rVV10 energy and dipole of the stack's lower sheet in VASP, on 3×3 k-points (49 atoms): 661 s on 16 vCPUs (AMD EPYC).", "r²SCAN+rVV10 energy and dipole of the stack's upper sheet in VASP, on 3×3 k-points (28 atoms): 369 s on 16 vCPUs (AMD EPYC)."]}